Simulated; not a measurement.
{"formula": "SrLaMnRuO6", "space_group": "Pc", "property": "band gap", "method": {"name": "HSE06, without phonons or spin–orbit coupling", "program": "dft", "known_error": "In our tests on 44 magnetic insulators of 3d metals, HSE06 missed the measured gap, mostly an edge of absorption, by 0.7 eV on average, and was usually too wide."}, "notes": ["An atomic sphere holds only a third to three quarters of a 4d or 5d ion's spin.", "Coordinates of k are in the reciprocal axes of the conventional cell.", "The remaining notes are on the crystal's structure and ground state.", "r²SCAN+U can choose the wrong magnetic order, or give one to a crystal that really has none."], "caution": "Some of these results are doubtful; see the notes after them.", "values": {"band_gap_eV": 0.98, "gap_type": "direct", "valence_top_at": "zone-boundary point k = (0.5, 0, 0)", "conduction_bottom_at": "zone-boundary point k = (0.5, 0, 0)", "least_direct_gap_eV": 0.98, "sizes_of_the_largest_moments_within_atomic_spheres_μB": {"Mn": 4.06, "Ru": 1.52}}, "structure": {"cell": {"a": 5.606, "b": 5.678, "c": 9.703, "beta": 125.18}, "sites": [["Sr", "2a", 0, 0.2169, 0], ["La", "2a", 0.4856, 0.2944, 0.5011], ["Mn", "2a", 0.7441, 0.2431, 0.2506], ["Ru", "2a", 0.2433, 0.2474, 0.7494], ["O", "2a", 0.0055, 0.4575, 0.7849], ["O", "2a", 0.0916, 0.0359, 0.2912], ["O", "2a", 0.4114, 0.479, 0.2087], ["O", "2a", 0.4838, 0.0504, 0.7069], ["O", "2a", 0.5508, 0.2733, 0.99], ["O", "2a", 0.9175, 0.2344, 0.5079]], "relaxed_in": "r²SCAN+U (U = 1.7 eV on Mn)", "starting_structure": "a calculated one from the Materials Project"}, "ground_state": {"method": "r²SCAN+U", "program": "dft", "energy_above_hull_meV_per_atom": 0, "band_gap_eV": 0.34, "magnetic_order": "ferrimagnetic"}, "notes_on_the_results": {"notes": ["Both edges belong to the majority spin.", "HSE06 can hold up moments and open a false gap in a compound of a 4d or 5d metal that is really a metal, as many ruthenates and molybdates are.", "The remaining notes are on the crystal's structure and ground state.", "The ground state leaves out spin–orbit coupling, which is strong on Ru, and can change or remove the moments, and with them the order and any gap."]}, "run_times": {"this_property": ["HSE06 single point with band energies (20 atoms, 36 k-points, bands at 8 k-points, spin-polarised): 77 s on 16 vCPUs (AMD EPYC).", "PBEsol+U single point (20 atoms, 12 k-points, spin-polarised): 14 s on 4 vCPUs (AMD EPYC).", "HSE06 single point (20 atoms, 36 k-points, spin-polarised): 57 s on 16 vCPUs (AMD EPYC).", "Together these used 37 vCPU-minutes."]}}